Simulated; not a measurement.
{"subject": "Diffusion of one Co adatom on Cu(111) with In in a quarter of its top layer", "series": ["Adatoms on Cu(111) with In in a quarter of its top layer, in which the adatom changes", "Co adatoms on Cu(111), with a solute in a quarter of its top layer, in which the solute changes"], "substrate": "The cell has Cu₆₀In₄ and one adatom, in 10.07 × 10.07 Å at 60°, and is 21.7 Å high. It was cut from the fcc crystal (a = 3.561 Å in r²SCAN+rVV10), with close-packed rows along x, and its lowest 32 atoms are held. The added element's arrangement is a chosen model, p(2×2), and wasn't compared with others, such as mixed, clustered or misfitted ones. The clean slab was relaxed in each semilocal method, also from one random shake, which found nothing lower by over 0.02 eV. No other reconstruction was tried, whatever the real face does.", "method": {"r²SCAN+rVV10": "Plane-wave PAW in the DFT code, with a cutoff of 510 eV (the middle of a smooth one), 3 × 3 k-points centred on Γ, Gaussian smearing of 0.15 eV extrapolated to zero, and a dipole correction. Spin is collinear, with a free moment. Each site and saddle is converged to 0.03 eV/Å on DFT's own forces, and each saddle's DFT curvature along its path is negative or nearly zero, unless a doubt says otherwise. Forces had an SCF tolerance of 1e-6 eV an atom, which is looser than the default. Each energy had the default, and the program's search for lower electronic states.", "PBEsol": "Converged in the same way at its own lattice constant (+0.1%), with a cutoff of 420 eV. r²SCAN+rVV10's points didn't give its barriers, so it had a search of its own, from those paths.", "RPBE": "Converged in the same way at its own lattice constant (+3.2%), with a cutoff of 420 eV. r²SCAN+rVV10's points didn't give its barriers, so it had a search of its own, from those paths.", "search": "The learned potential PET-OMat-S v1.0.0, corrected to this case's 27 r²SCAN+rVV10 points, proposed the structures. From 10 unlike places it found 2 sites and traced 1 path between sites, and 5 exchanges with one surface atom, of which DFT followed the lowest if it came within about 0.6 eV of the hops. Every energy here is DFT's, but which sites a saddle joins, and the stability of each point in other directions, rest on that corrected potential.", "left_out": "The energies have no zero-point or thermal part, and no spin–orbit coupling. The cell is neutral, and the surface has no defects but those named."}, "known_errors": ["No measurement on a strained, capped, alloyed or partly covered metal was compared. Against 87 measured barriers on flat faces, mostly of metals, r²SCAN+rVV10's median error is 26% (0.08 eV), more often too high than too low, which misses our mark of 20%. Between cases that share an adatom or a substrate and differ by over 0.1 eV, it has the right order in 169 of 186 pairs, with a mean error of 47% of the mean difference. The measurements have errors too, and those of different laboratories sometimes differ severalfold. On the 67 that all three have, the median errors are 25% in r²SCAN+rVV10, 26% in PBEsol and 19% in RPBE.", "Against 26 measured adsorption energies of metal atoms, nearly all on metals, r²SCAN+rVV10's median error is 26% (0.53 eV; always guessing the measured median gives 15%), and it binds too strongly in 21. That misses our mark of 10%.", "A harder search from other starts, begun on another potential, was made for 24 random cases of this sort. It changed none of 31 barriers by over 0.03 eV, and 2 more had a value in only one of the searches. Rearranged structures are only met by chance, and it met one over 0.1 eV below the usual search's lowest in 1 of those cases. In one its lowest site was 1.6 eV (20%) higher.", "In 15 random cases on flat metals, two more layers with a finer k-mesh and more vacuum changed barriers by a mean of 0.01 eV (2% of their mean size) and at most 0.03 eV, and adsorption energies by a mean of 0.04 eV (1% or less of their mean size) and at most 0.14 eV. In 1 case the larger cell gave no barrier. In one more the two cells' lowest sites were unlike structures, 2.8 eV apart.", "In 11 random cases on flat metals, a wider cell changed barriers by a mean of 0.01 eV (3% of their mean size) and at most 0.07 eV, and adsorption energies by a mean of 0.04 eV (1% of their mean size) and at most 0.11 eV. In one more the two cells' lowest sites were unlike structures, 1.1 eV apart."], "meanings": "An adsorption energy is from the clean slab and the free atom, and is negative where the atom binds. A barrier for hopping is the highest saddle on the lowest route that was found from the adatom's lowest site to a copy of it, less that site's energy. A structure counts as rearranged, and not as a site, if an atom of the slab has left its place, or if the adatom lies over 2 Å below where it would touch the slab from above (by covalent radii). In an exchange the adatom takes a surface atom's place, and that atom becomes the adatom. Its barrier also counts from the lowest site.", "doubts": ["Some of these results are doubtful; see the notes after them."], "energies_eV": {"barrier for hopping, in the easiest direction": {"r²SCAN+rVV10": 0.551, "PBEsol": 0.576, "RPBE": 0.491}, "barrier for exchange with a surface atom": {"r²SCAN+rVV10": 0.946, "PBEsol": 0.86, "RPBE": 0.691}, "adsorption energy": {"r²SCAN+rVV10": -3.417, "PBEsol": -3.748, "RPBE": -2.651}}, "agreement_between_methods": ["The barrier for hopping spans 0.085 eV among these 3 methods, or 16% of their mean size.", "The adsorption energy spans 1.097 eV among these 3 methods, or 34% of their mean size.", "Of the easiest hop and exchange, the easiest hop is lower in r²SCAN+rVV10, PBEsol and RPBE.", "They agree on the sign of each energy that more than one of them gives."], "rates_per_second": {"about": "At 25, 100, 250 and 400 °C, for crossing one copy of that saddle from the site that its barrier counts from, by transition-state theory with no tunnelling or recrossing. Every method takes r²SCAN+rVV10's prefactors, which treat the adatom alone, on a held slab, as a quantum harmonic oscillator. The prefactors haven't been checked against measurements, and an error of 0.1 eV in a barrier changes a rate 49-fold at 25 °C and 5.6-fold at 400 °C.", "hopping, in the easiest direction": {"prefactor": "3.1e12, 3.1e12, 3.1e12, 3.1e12 (from vibrations of 3.2, 3.2 and 5.9 THz at the site, and 3.2 and 6.1 THz across the saddle)", "r²SCAN+rVV10": "1.5e3, 1.1e5, 1.5e7, 2.3e8", "PBEsol": "5.7e2, 5.2e4, 8.8e6, 1.5e8", "RPBE": "1.6e4, 7.3e5, 5.8e7, 6.6e8", "fastest_over_slowest": "27, 14, 6.6, 4.3"}, "exchange with a surface atom": {"prefactor": "3.1e12, 3.1e12, 3.1e12, 3.1e12 (assumed to be that for hopping in the easiest direction, so these rates may be tenfold off or more)", "r²SCAN+rVV10": "3.2e-4, 5.2e-1, 2.4e3, 2.6e5", "PBEsol": "9.1e-3, 7.6e0, 1.6e4, 1.1e6", "RPBE": "6.5e0, 1.5e3, 6.9e5, 2.1e7", "fastest_over_slowest": "2.0e4, 2.8e3, 2.9e2, 81"}}, "routes_in_r²SCAN+rVV10": {"barrier for hopping, in the easiest direction": "Routes of this height span the whole plane. On the corrected potential one of them has 2 moves, of 2.9 and 2.9 Å, and advances by (-2.5, -4.4) Å.", "barrier for exchange with a surface atom": "On the corrected potential the Cu atom that is pushed out ends 2.9 Å from where the adatom was."}, "sites_and_saddles_in_r²SCAN+rVV10": {"lowest site": {"place": "an fcc hollow (above no atom of the second layer)", "nearest_neighbours_A": "3 Cu at 2.39", "height_over_the_clean_slab's_outermost_atom_A": 1.04, "most_displaced_atom_of_the_slab": "In, by 0.10 Å", "adatom's_Bader_charge_e": 0.14, "adatom's_Hirshfeld_moment_muB": 2.04, "cell's_moment_muB": 1.98, "change_in_the_work_function_eV": -0.3, "atoms_around_the_adatom_A": "Co 0.00 0.00 0.00; Cu 0.00 1.50 -1.85; Cu -1.30 -0.75 -1.85; Cu 1.30 -0.75 -1.85; In -2.50 1.44 -0.94; In 0.00 -2.88 -0.94; In 2.50 1.44 -0.94; Cu -1.27 0.73 -3.84; Cu 1.27 0.73 -3.84; Cu 0.00 -1.46 -3.84"}, "saddle of the hop": {"energy_over_the_lowest_site_eV": 0.551, "place": "the site atop an atom", "nearest_neighbours_A": "1 Cu at 2.24, 1 In at 2.75, 1 In at 2.77", "height_over_the_clean_slab's_outermost_atom_A": 1.24, "most_displaced_atom_of_the_slab": "Cu, by 0.23 Å", "adatom's_Bader_charge_e": 0.16, "adatom's_Hirshfeld_moment_muB": 2.08, "cell's_moment_muB": 2.05, "change_in_the_work_function_eV": -0.34, "adatom's_rough_share_of_the_motion_along_the_path": 0.95, "atoms_around_the_adatom_A": "Co 0.00 0.00 0.00; Cu -0.02 0.03 -2.24; In 1.26 -2.19 -1.07; In -1.28 2.21 -1.07; Cu 2.46 0.01 -1.96; Cu -1.26 -2.13 -1.96; Cu 1.22 2.20 -1.97; Cu -2.53 0.03 -1.97"}, "saddle of the exchange": {"energy_over_the_lowest_site_eV": 0.946, "nearest_neighbours_A": "1 Cu at 2.36, 2 Cu at 2.37, 2 In at 2.64", "height_over_the_clean_slab's_outermost_atom_A": 0.56, "most_displaced_atom_of_the_slab": "Cu, by 2.30 Å, with its neighbours 2 Cu at 2.35, 1 Co at 2.36 Å", "adatom's_Bader_charge_e": 0.1, "adatom's_Hirshfeld_moment_muB": 1.97, "cell's_moment_muB": 2.05, "change_in_the_work_function_eV": -0.16, "adatom's_rough_share_of_the_motion_along_the_path": 0.64, "atoms_around_the_adatom_A": "Co 0.00 0.00 0.00; Cu -2.01 -1.16 0.43; Cu 1.88 -0.42 -1.38; Cu 0.57 1.84 -1.38; In 0.46 -2.53 -0.59; In -1.96 1.67 -0.59; Cu -0.74 1.01 -3.31; Cu 0.51 -1.14 -3.31; In 3.06 1.77 -0.55; Cu -3.30 -0.43 -1.39; Cu -2.03 -2.64 -1.39; Cu 1.78 1.03 -3.37; Cu -1.97 -1.14 -3.36"}, "end of the exchange": {"nearest_neighbours_A": "1 Cu at 2.36, 2 Cu at 2.47, 2 Cu at 2.49, 1 Cu at 2.50, 2 Cu at 2.58, 2 In at 2.66", "height_over_the_clean_slab's_outermost_atom_A": -0.79, "most_displaced_atom_of_the_slab": "Cu, by 2.32 Å, with its neighbours 1 Co at 2.36, 2 Cu at 2.38 Å", "place": "in the place of the atom that it pushed out", "adatom's_Bader_charge_e": 0.05, "adatom's_Hirshfeld_moment_muB": 1.73, "cell's_moment_muB": 1.85, "change_in_the_work_function_eV": -0.25, "atoms_around_the_adatom_A": "Co 0.00 0.00 0.00; Cu -1.26 -0.73 1.85; Cu -0.04 1.45 -2.00; Cu 1.23 -0.75 -2.00; Cu 2.49 -0.03 0.03; Cu 1.22 2.17 0.03; Cu -1.28 -0.74 -2.02; Cu -1.29 -2.23 0.00; Cu -2.58 0.00 0.00; In 1.22 -2.19 0.87; In -1.29 2.15 0.87; Cu 2.50 1.44 -1.99; Cu -2.53 1.45 -1.99; Cu -0.01 -2.91 -1.99"}, "other site 1": {"energy_over_the_lowest_site_eV": 0.021, "place": "an hcp hollow (above an atom of the second layer)", "nearest_neighbours_A": "3 Cu at 2.39", "height_over_the_clean_slab's_outermost_atom_A": 1.05, "most_displaced_atom_of_the_slab": "In, by 0.10 Å", "adatom's_Bader_charge_e": 0.14, "adatom's_Hirshfeld_moment_muB": 2.04, "cell's_moment_muB": 2.01, "change_in_the_work_function_eV": -0.3, "atoms_around_the_adatom_A": "Co 0.00 0.00 0.00; Cu 0.00 -1.50 -1.86; Cu -1.30 0.75 -1.86; Cu 1.30 0.75 -1.86; In -2.50 -1.44 -0.95; In 2.50 -1.44 -0.95; In 0.00 2.89 -0.95; Cu 0.00 0.00 -3.86"}}, "in_the_other_searches": {"PBEsol": {"lowest site": {"place": "an fcc hollow (above no atom of the second layer)", "nearest_neighbours_A": "3 Cu at 2.33", "size_of_the_adatom's_moment_muB": 1.8}, "saddle of the easiest hop": {"place": "the site atop an atom", "nearest_neighbours_A": "1 Cu at 2.18, 1 In at 2.66, 1 In at 2.67", "size_of_the_adatom's_moment_muB": 1.78}}, "RPBE": {"lowest site": {"place": "an fcc hollow (above no atom of the second layer)", "nearest_neighbours_A": "3 Cu at 2.43", "size_of_the_adatom's_moment_muB": 1.97}, "saddle of the easiest hop": {"place": "the site atop an atom", "nearest_neighbours_A": "1 Cu at 2.28, 1 In at 2.79, 1 In at 2.81", "size_of_the_adatom's_moment_muB": 2.01}}}, "clean_surface": {"work_function_eV": {"r²SCAN+rVV10": 4.47, "PBEsol": 4.43, "RPBE": 4.13}}, "free_atom": {"moment_muB": {"r²SCAN+rVV10": 3.0, "PBEsol": 3.0, "RPBE": 3.0}}, "notes_on_the_results": {"doubts": ["The separate search in RPBE gave a lower barrier for exchange with a surface atom. Its saddle isn't quite r²SCAN+rVV10's, so the difference may be a missed path's, and not the functional's."]}, "run_times": ["r²SCAN+rVV10 relaxation of a bulk metal in the DFT code (1 atoms): 8 s on 8 vCPUs (AMD EPYC).", "r²SCAN+rVV10 relaxation of a clean slab (64 atoms): 334 s on 16 vCPUs (AMD EPYC).", "search for sites and paths on the learned potential PET-OMat-S v1.0.0 (65 atoms): 181 s on 8 vCPUs (AMD EPYC).", "r²SCAN+rVV10 single points that steer the search in the DFT code, 8 runs (65 atoms): 192 to 978 s each on 16 vCPUs (AMD EPYC).", "search for sites and paths on the learned potential PET-OMat-S v1.0.0, corrected to the DFT points so far, 18 runs (65 atoms): 93 to 346 s each on 8 vCPUs (AMD EPYC, Intel Xeon).", "r²SCAN+rVV10 points that settle a minimum, and its search for lower states, in the DFT code, 3 runs (65 atoms): 294 to 302 s each on 16 vCPUs (AMD EPYC).", "r²SCAN+rVV10 points that settle a saddle, and its search for lower states, in the DFT code, 2 runs (65 atoms): 682 to 1,075 s each on 16 vCPUs (AMD EPYC).", "r²SCAN+rVV10 single point of a clean slab, with the search for lower states, in the DFT code (64 atoms): 296 s on 16 vCPUs (AMD EPYC).", "r²SCAN+rVV10 states of a free atom in the DFT code (1 atoms): 152 s on 8 vCPUs (AMD EPYC).", "r²SCAN+rVV10 single points for the adatom's vibrations in the DFT code, 2 runs (65 atoms): 692 to 803 s each on 16 vCPUs (AMD EPYC).", "PBEsol relaxation of a bulk metal in the DFT code (1 atoms): 7 s on 8 vCPUs (AMD EPYC).", "PBEsol relaxation of a clean slab, 2 runs (64 atoms): 18 to 183 s each on 16 vCPUs (AMD EPYC).", "PBEsol single point of a clean slab, with the search for lower states, in the DFT code (64 atoms): 142 s on 16 vCPUs (AMD EPYC).", "PBEsol states of a free atom in the DFT code (1 atoms): 26 s on 8 vCPUs (AMD EPYC).", "PBEsol points that settle a minimum, and its search for lower states, in the DFT code, 3 runs (65 atoms): 139 to 218 s each on 16 vCPUs (AMD EPYC).", "PBEsol points that settle a saddle, and its search for lower states, in the DFT code, 4 runs (65 atoms): 156 to 304 s each on 16 vCPUs (AMD EPYC).", "PBEsol single points that steer the search in the DFT code, 3 runs (65 atoms): 95 to 100 s each on 16 vCPUs (AMD EPYC).", "PBEsol points that settle a minimum, and its search for lower states, in the DFT code (65 atoms): 38 s on one H100.", "RPBE relaxation of a bulk metal in the DFT code (1 atoms): 6 s on 8 vCPUs (AMD EPYC).", "RPBE relaxation of a clean slab, 2 runs (64 atoms): 18 to 178 s each on 16 vCPUs (AMD EPYC).", "RPBE single point of a clean slab, with the search for lower states, in the DFT code (64 atoms): 144 s on 16 vCPUs (AMD EPYC).", "RPBE states of a free atom in the DFT code (1 atoms): 30 s on 8 vCPUs (AMD EPYC).", "RPBE points that settle a minimum, and its search for lower states, in the DFT code, 4 runs (65 atoms): 146 to 260 s each on 16 vCPUs (AMD EPYC).", "RPBE points that settle a saddle, and its search for lower states, in the DFT code, 3 runs (65 atoms): 247 to 1,054 s each on 16 vCPUs (AMD EPYC).", "RPBE single points that steer the search in the DFT code, 5 runs (65 atoms): 66 to 511 s each on 16 vCPUs (AMD EPYC)."]}